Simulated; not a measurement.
{"title": "On bare CaO(100), one Ca atom takes 2 OCH₃", "sort": "removal by an acid", "process": "A model of a step in thermal atomic layer etching. Materials and reagents are varied systematically, so this pair needn't be a known or workable etch.", "surface": "bare CaO(100). The reacting atom is one of the top Ca atoms, chosen for its low coordination. It starts with 5 O as neighbours.", "notation": "Each energy is that of its equation's right side less the left, so it's negative where energy is released. What isn't in square brackets is a gas.", "series": [{"series": "On oxides, a metal atom takes 2 OCH₃", "what_changes": "the surface", "here": "bare CaO(100)"}, {"series": "On the (100) face of a rock-salt oxide, a metal atom takes 2 OCH₃", "what_changes": "the compound", "here": "CaO"}, {"series": "On bare CaO(100), one Ca atom takes 2 of an anionic ligand", "what_changes": "the ligand", "here": "OCH₃"}, {"series": "On bare CaO(100), one Ca atom takes one OCH₃ after another", "what_changes": "their number", "here": 2}, {"series": "On oxides, a metal atom takes as many OCH₃ as its valence", "what_changes": "the surface", "here": "bare CaO(100)"}], "method": {"slab": "The slab was cut from the crystal, at r²SCAN+rVV10's lattice, as a stoichiometric and nonpolar one whose ending the learned potential PET-MAD chose. Both its sides were relaxed in r²SCAN+rVV10 before its lowest atoms were held. For this record DFT relaxed all but the 24 held atoms of the slab's 96 (Ca₄₈O₄₈), in a periodic cell of 12.19 by 12.19 Å at 67° (1.37 nm²) that is 27.5 Å high.", "dft": "Plane-wave PAW DFT in our DFT code, with a cutoff of 570 eV (around which the plane waves fade out), the Γ point alone, Gaussian smearing of 0.02 eV and a dipole correction. Each gas is one molecule in a box, at the same cutoff. Structures were converged on r²SCAN+rVV10's own forces, to 0.03 eV/Å unless a doubt says otherwise, by our optimiser, in which a learned potential only chooses the next point. Each energy is then a single point with a search for lower electronic states, magnetic ones included. The values in HSE06-D3(BJ), rev-vdW-DF2, RPBE and ωB97M-V are such single points on r²SCAN+rVV10's structures, and not those methods' own minima or saddles. RPBE has no dispersion term, so can put a state that dispersion binds, as it does a large adsorbed molecule, far too high.", "search": "Each changed surface was searched with the potential PET-MAD-S 1.6, learned from r²SCAN without spin, with D3(BJ) added, in 432 to 480 relaxations from random starts, short hot dynamics, ligands placed anew, hops of anions and hops of protons. Only forms in which every ligand is whole and bonded to the reacting atom, and no other metal atom has moved by over 1.6 Å, were counted. Those counts include a deeper search, from new starts and with more moves of anions, for the surface with 1 OCH₃ on its Ca atom and 1 H on its O atoms, the surface with 2 OCH₃ on its Ca atom and 2 H on its O atoms and the surface without its Ca atom and with 2 H in its place. The vacancy was also searched without the limit on moves, which gained 0.1 eV at most. Molecules' shapes and spins were searched with the learned potential OrbMol-v2. DFT relaxed the lowest one or few of each, and its own lowest is given. A lower form may exist.", "crystal": "The bulk crystal is CaO in the space group Fm-3m, relaxed in r²SCAN+rVV10, with a 8×8×8 mesh of k-points."}, "known_errors": ["This sort missed our check against whether acetylacetone etches oxide powders continuously, a little or not at all, which tests only an order. Over 9 cases, the energy of an atom's whole removal from one flat face in r²SCAN+rVV10 put 7 of 20 like pairs (35%) in the measured order, where the mark was 75% and chance gives 50%. So these energies alone don't tell which oxides an acid etches. No other acid was tested. Split afterwards, 4 of 6 pairs of one valence were right, but only 3 of the other 14. The likely reason is that these energies lack the entropy of the gas that is used up, and so favour a metal that takes more ligands.", "A search with twice the effort and another seed led DFT to a form of one of the changed surfaces over 0.1 eV lower in 11 of 46 repeated cases (by up to 1.33 eV). Those repeats were made without any deeper search. On halides, slabs with 1.5 to 2.1 times the atoms changed 12 cases' energies by 0.076 eV on average (2.1% of their mean size), and by at most 0.22. VASP, on the same structures and where it found the same total moments, changed 26 cases' energies by 0.035 eV on average (1.3% of their mean size), and by at most 0.18. A finer k-mesh changed 24 cases' energies by 0.007 eV on average (0.2% of their mean size), and by at most 0.08.", "With two or more ligands on the atom, one search alone can miss a far lower form. ", "Molecules and crystals passed our check of the changes between like cases, against measured or tabulated enthalpies, which include the vibrations that these energies lack. r²SCAN+rVV10's mean errors, with their shares of the enthalpies' mean size, were 0.17 eV (5%) for 19 sublimations of halides, 0.10 eV (9%) for 13 gaseous dimers and adducts, 0.31 eV (33%) for 9 gas reactions that each exchange two to four F for Cl (half of it from InF₃ alone) and 0.33 eV (35%) for 4 reactions that form gaseous acetylacetonates. In the first two groups its values mostly lie above the enthalpies. On r²SCAN+rVV10's structures the four shares were 4, 8, 50 and 52% in HSE06-D3(BJ); 11, 10, 39 and 46% in rev-vdW-DF2; 43, 42, 41 and 53% in RPBE; 4, 5, 35 and 24% in ωB97M-V.", "Energies are electronic ones, extrapolated to no smearing, with no zero-point, thermal or entropy terms and no spin–orbit coupling. They hold for this slab and coverage, and the slab's size wasn't varied for this case.", "These are differences between minima. No barrier was calculated, nor any decomposition of the ligands, and each gas is the one written molecule, though some would condense or form larger ones."], "values": [{"quantity": "energy to take up the last ligand from its acid", "definition": "[the surface with 1 OCH₃ on its Ca atom and 1 H on its O atoms] + CH₃OH → [the surface with 2 OCH₃ on its Ca atom and 2 H on its O atoms]", "eV": {"r²SCAN+rVV10": -1.19, "HSE06-D3(BJ)": -1.23, "rev-vdW-DF2": -1.04, "RPBE": -0.55, "ωB97M-V": -1.11}, "agreement": "The 4 methods with dispersion agree on the sign, and span 0.19 eV, or 16% of r²SCAN+rVV10's value. RPBE, without dispersion, has the same sign as r²SCAN+rVV10."}, {"quantity": "energy for the atom to leave with its ligands", "definition": "[the surface with 2 OCH₃ on its Ca atom and 2 H on its O atoms] → [the surface without its Ca atom and with 2 H in its place] + Ca(OCH₃)₂", "eV": {"r²SCAN+rVV10": 4.27, "HSE06-D3(BJ)": 4.63, "rev-vdW-DF2": 3.86, "RPBE": 2.55, "ωB97M-V": 4.23}, "agreement": "The 4 methods with dispersion agree on the sign, and span 0.77 eV, or 18% of r²SCAN+rVV10's value. RPBE, without dispersion, has the same sign as r²SCAN+rVV10."}, {"quantity": "energy of the whole removal from this site", "definition": "[the starting surface] + 2 CH₃OH → [the surface without its Ca atom and with 2 H in its place] + Ca(OCH₃)₂", "eV": {"r²SCAN+rVV10": 1.96, "HSE06-D3(BJ)": 2.22, "rev-vdW-DF2": 1.84, "RPBE": 1.43, "ωB97M-V": 2.08}, "agreement": "The 4 methods with dispersion agree on the sign, and span 0.38 eV, or 19% of r²SCAN+rVV10's value. RPBE, without dispersion, has the same sign as r²SCAN+rVV10."}, {"quantity": "energy of the whole removal from the bulk crystal", "definition": "[one Ca atom's share of the bulk crystal] + 2 CH₃OH → Ca(OCH₃)₂ + H₂O", "eV": {"r²SCAN+rVV10": 2.77, "HSE06-D3(BJ)": 2.94, "rev-vdW-DF2": 2.52, "RPBE": 1.81, "ωB97M-V": 2.8}, "agreement": "The 4 methods with dispersion agree on the sign, and span 0.42 eV, or 15% of r²SCAN+rVV10's value. RPBE, without dispersion, has the same sign as r²SCAN+rVV10."}], "states": {"about": "All of these are r²SCAN+rVV10's, unless a key names another method. An atom's number is its place in the cell, and a bonded neighbour is any atom within about 1.3 times the sum of the covalent radii. A slab's gap and edges are those of the whole thin slab at its k-points, surface states and underside included, so they aren't the material's own. Where a molecule has no bound empty level, its LUMO is a state of its box. The dipole is the whole cell's, and is positive where its positive end is on top. Numbers differ from state to state. Positions are those of the reacting atom, its ligands and their bonded neighbours, or of the atoms around a vacancy, with the vacuum along +z.", "each": [{"state": "the starting surface", "formula": "Ca₄₈O₄₈", "bonded_neighbours_Å": {"Ca41": "O55 2.35, O77 2.39, O81 2.39, O76 2.39, O79 2.39"}, "bonds_that_tie_it_to_the_surface_Å": {"Ca41": [2.35, 2.39, 2.39, 2.39, 2.39]}, "bader_charges_e": {"Ca41": 1.54}, "gap_eV": {"r²SCAN+rVV10": 3.33, "HSE06-D3(BJ)": 4.01}, "band_edges_from_the_vacuum_eV": {"r²SCAN+rVV10": {"highest_filled": -4.25, "lowest_empty": -0.92}, "HSE06-D3(BJ)": {"highest_filled": -4.85, "lowest_empty": -0.83}}, "dipole_e_Å": 0.01, "positions_Å": "Ca41 8.44 5.63 13.12; O55 8.44 5.63 10.77; O76 10.78 5.16 13.09; O77 8.91 7.97 13.09; O79 7.97 3.28 13.09; O81 6.09 6.09 13.09"}, {"state": "the surface with 1 OCH₃ on its Ca atom and 1 H on its O atoms", "formula": "Ca₄₈CH₄O₄₉", "other_starts_relaxed_by_dft_lie_higher_by_eV": [0.04, 0.04], "bonded_neighbours_Å": {"Ca41": "O77 2.33, O76 2.40, O81 2.45, O55 2.48, O97 2.49, O79 2.59, H102 2.40", "H102": "O79 1.03, Ca42 2.40, Ca41 2.40"}, "bonds_that_tie_it_to_the_surface_Å": {"Ca41": [2.33, 2.4, 2.45, 2.48, 2.59]}, "ligands'_bonds_to_metal_atoms_Å": ["OCH₃: O97–Ca41 2.49, O97–Ca42 2.48"], "rise_from_its_starting_place_Å": 0.14, "bader_charges_e": {"Ca41": 1.56, "O97": -1.29, "sum over the ligands": -0.81}, "gap_eV": {"r²SCAN+rVV10": 3.38, "HSE06-D3(BJ)": 4.07}, "dipole_e_Å": -0.25}, {"state": "the surface with 2 OCH₃ on its Ca atom and 2 H on its O atoms", "formula": "Ca₄₈C₂H₈O₅₀", "other_starts_relaxed_by_dft_lie_higher_by_eV": [0.07, 0.07], "bonded_neighbours_Å": {"Ca41": "O77 2.33, O76 2.34, O103 2.46, O98 2.48, O81 2.69, O79 2.71, O55 2.72, H97 2.43, H108 2.48", "H97": "O79 1.03, Ca42 2.37, Ca41 2.43", "H108": "O81 1.01, Ca44 2.43, Ca41 2.48"}, "bonds_that_tie_it_to_the_surface_Å": {"Ca41": [2.33, 2.34, 2.69, 2.71, 2.72]}, "ligands'_bonds_to_metal_atoms_Å": ["OCH₃: O98–Ca41 2.48, O98–Ca42 2.42", "OCH₃: O103–Ca41 2.46, O103–Ca44 2.39"], "rise_from_its_starting_place_Å": 0.36, "bader_charges_e": {"Ca41": 1.58, "O98": -1.29, "O103": -1.3, "sum over the ligands": -1.61}, "gap_eV": {"r²SCAN+rVV10": 3.39, "HSE06-D3(BJ)": 4.08}, "band_edges_from_the_vacuum_eV": {"r²SCAN+rVV10": {"highest_filled": -4.85, "lowest_empty": -1.45}, "HSE06-D3(BJ)": {"highest_filled": -5.49, "lowest_empty": -1.41}}, "dipole_e_Å": -0.43, "positions_Å": "Ca41 8.62 5.76 13.48; Ca42 10.40 2.85 13.27; Ca44 6.63 8.50 13.27; O55 8.42 5.62 10.77; O76 10.85 5.22 13.03; O77 9.00 8.01 13.03; O79 7.80 3.21 13.08; O81 5.97 5.97 13.09; H97 8.22 3.42 13.99; O98 9.15 3.91 15.04; C99 8.63 3.59 16.29; H100 8.91 2.58 16.62; H101 8.98 4.28 17.07; H102 7.52 3.64 16.32; O103 7.12 6.95 15.03; C104 7.15 6.97 16.42; H105 6.73 7.90 16.84; H106 6.59 6.14 16.88; H107 8.18 6.89 16.81; H108 6.24 6.21 14.03"}, {"state": "CH₃OH", "formula": "CH₄O", "bonded_neighbours_Å": {"H1": "O2 0.96"}, "bader_charges_e": {"H1": 0.56, "O2": -1.11}}, {"state": "the surface without its Ca atom and with 2 H in its place", "formula": "Ca₄₇H₂O₄₈", "other_starts_relaxed_by_dft_lie_higher_by_eV": [0.13, 0.38], "bonded_neighbours_Å": {"H96": "O75 0.97", "H97": "O80 0.97", "O75": "H96 0.97, Ca38 2.39, Ca21 2.46, Ca40 2.49, Ca41 2.49", "O80": "H97 0.97, Ca44 2.39, Ca30 2.46, Ca45 2.49, Ca43 2.49", "O54": "Ca22 2.27, Ca30 2.33, Ca21 2.33, Ca20 2.35, Ca24 2.35", "O76": "Ca39 2.24, Ca20 2.30, Ca43 2.32, Ca40 2.32", "O78": "Ca42 2.24, Ca24 2.30, Ca41 2.32, Ca45 2.32"}, "gap_eV": {"r²SCAN+rVV10": 3.33, "HSE06-D3(BJ)": 4.01}, "dipole_e_Å": 0.01, "positions_Å": "O54 8.44 5.63 10.60; O75 10.83 5.14 13.19; O76 8.94 8.16 13.10; O78 7.93 3.09 13.10; O80 6.04 6.11 13.19; H96 9.90 5.32 13.38; H97 6.97 5.93 13.38"}, {"state": "Ca(OCH₃)₂", "formula": "CaC₂H₆O₂", "bonded_neighbours_Å": {"Ca1": "O7 2.02, O2 2.02"}, "bader_charges_e": {"Ca1": 1.61, "O2": -1.34, "O7": -1.34}, "homo_lumo_gap_eV": {"r²SCAN+rVV10": 3.95, "HSE06-D3(BJ)": 4.46}, "positions_Å": "Ca1 8.26 9.94 7.90; O2 7.79 8.28 8.96; C3 7.52 7.17 9.75; H4 7.92 6.25 9.31; H5 6.44 7.01 9.88; H6 7.95 7.26 10.75; O7 9.15 11.70 7.45; C8 9.80 12.90 7.21; H9 9.10 13.75 7.21; H10 10.32 12.90 6.24; H11 10.56 13.12 7.98"}, {"state": "H₂O", "formula": "H₂O", "bonded_neighbours_Å": {"H1": "O2 0.96"}, "bader_charges_e": {"H1": 0.57, "O2": -1.14}}]}, "run_times": ["r²SCAN+rVV10 relaxation in our DFT code, with the learned potential PET-MAD choosing the steps, 13 runs (96 to 108 atoms): 32 to 148 s each on 16 vCPUs (AMD EPYC, Intel Xeon).", "r²SCAN+rVV10 single point in our DFT code, with a search for lower electronic states, 13 runs (96 to 108 atoms): 50 to 155 s each on 16 vCPUs (AMD EPYC, Intel Xeon, Intel Xeon 6975P-C).", "search for low forms with the learned potential PET-MAD and D3(BJ), 8 runs (97 to 108 atoms): 845 to 1,675 s each on 16 vCPUs (AMD EPYC, Intel Xeon).", "search for low forms with the learned potential PET-MAD and D3(BJ) (96 atoms): 1,881 s on 32 vCPUs (AMD EPYC).", "rev-vdW-DF2 single point in our DFT code, with a search for lower electronic states, 5 runs (96 to 108 atoms): 40 to 94 s each on 16 vCPUs (AMD EPYC, AMD EPYC 9755).", "RPBE single point in our DFT code, with a search for lower electronic states, 5 runs (96 to 108 atoms): 28 to 71 s each on 16 vCPUs (AMD EPYC, AMD EPYC 9755, Intel Xeon).", "HSE06-D3(BJ) single point in our DFT code, with a search for lower electronic states, 3 runs (96 to 97 atoms): 18 to 23 s each on one H200.", "ωB97M-V single point in our DFT code, with a search for lower electronic states, 2 runs (96 to 97 atoms): 26 s each on one H200.", "HSE06-D3(BJ) single point in our DFT code, with a search for lower electronic states, 2 runs (102 to 108 atoms): 17 to 18 s each on one H100.", "ωB97M-V single point in our DFT code, with a search for lower electronic states, 3 runs (97 to 108 atoms): 29 to 30 s each on one H100.", "search for a molecule's low forms with the learned potential OrbMol-v2, 3 runs (3 to 11 atoms): 8 to 12 s each on 8 vCPUs (AMD EPYC, Intel Xeon).", "r²SCAN+rVV10 relaxation of a molecule in our DFT code, with the learned potential OrbMol-v2 choosing the steps, 3 runs (3 to 11 atoms): 14 to 61 s each on 16 vCPUs (AMD EPYC, Intel Xeon).", "r²SCAN+rVV10 single point of a molecule in our DFT code, with a search for lower electronic states, 3 runs (3 to 11 atoms): 32 to 157 s each on 8 vCPUs (AMD EPYC, Intel Xeon).", "rev-vdW-DF2 single point of a molecule in our DFT code, with a search for lower electronic states, 3 runs (3 to 11 atoms): 18 to 94 s each on 8 vCPUs (AMD EPYC, Intel Xeon).", "RPBE single point of a molecule in our DFT code, with a search for lower electronic states, 3 runs (3 to 11 atoms): 11 to 55 s each on 8 vCPUs (AMD EPYC, Intel Xeon).", "HSE06-D3(BJ) single point of a molecule in our DFT code, with a search for lower electronic states, 2 runs (3 to 6 atoms): 20 to 24 s each on 8 vCPUs (AMD EPYC).", "ωB97M-V single point of a molecule in our DFT code, with a search for lower electronic states, 2 runs (3 to 6 atoms): 66 to 80 s each on 8 vCPUs (AMD EPYC).", "HSE06-D3(BJ) single point of a molecule in our DFT code, with a search for lower electronic states (11 atoms): 13 s on one H100.", "ωB97M-V single point of a molecule in our DFT code, with a search for lower electronic states (11 atoms): 20 s on one H100.", "r²SCAN+rVV10 single point of the bulk crystal in our DFT code, with a search for lower electronic states (2 atoms): 4 s on 16 vCPUs (AMD EPYC).", "rev-vdW-DF2 single point of the bulk crystal in our DFT code, with a search for lower electronic states (2 atoms): 3 s on 16 vCPUs (AMD EPYC).", "RPBE single point of the bulk crystal in our DFT code, with a search for lower electronic states (2 atoms): 3 s on 16 vCPUs (AMD EPYC).", "HSE06-D3(BJ) single point of the bulk crystal in our DFT code, with a search for lower electronic states (2 atoms): 15 s on one H200.", "ωB97M-V single point of the bulk crystal in our DFT code, with a search for lower electronic states (2 atoms): 13 s on one H200."]}